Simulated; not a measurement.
{"step": "SiHCl3* → SiCl3* + H*", "covered_by": "CH2CHCH2*, 6 in the cell, or 5.2 a nm²", "face": "NiSi₂(111)", "about": "Part of a network of reactions for the thermal atomic layer deposition of NiSi2 on itself. The slab was cut from the crystal at rev-vdW-DF2's lattice (a = 5.437 Å), and is 10.9 Å thick, with its lowest 50% of atoms held and Si outermost. In rev-vdW-DF2 it had the lowest surface energy of 18 endings of 9 low-index faces that aren't polar, each in its smallest cell, at chemical potentials midway between those of the film's equilibria with its two neighbouring solids. In rev-vdW-DF2's tests of this slab with Cl, CO and an adatom, a finer k-mesh than the energies' moved an energy of adsorption by up to 0.02 eV (2.5%), a wider cell (where the site was the same) by 0.009 eV (1.1%), and more held layers by 0.01 eV (1.2%), where the percentages are of those energies' mean size.", "method": "Plane-wave PAW DFT in our DFT code. rev-vdW-DF2 made the structures and vibrations, from starts that learned potentials proposed, and r²SCAN+rVV10, optB88-vdW and RPBE are single points on those structures. optB88-vdW is close kin to rev-vdW-DF2, so their agreement shows little. RPBE has no dispersion, so it binds large fragments too weakly, to the slab and to each other. A star marks what is adsorbed. Energies are electronic, with no zero-point energy unless they say so. PET-MAD ran with D3 dispersion. The slab is Ni36Si72, with its lowest 54 atoms held, in a cell of 1.15 nm² by 30 Å, with a dipole correction. Its k-mesh is 2×2 shifted for structures and 3×3 shifted for energies, which are extrapolated from a Gaussian smearing of 0.2 eV. Each energy had a search for lower electronic states. rev-vdW-DF2's also tested for a magnet, and the other methods have spin only where it found one. In a bond or a structure the slab's atoms are marked (s) and the layer's (l), and z is from the slab's highest atom under the layer alone. Atoms count as bonded within 1.22 times the sum of their covalent radii plus 0.1 Å, and hollows of different stacking aren't told apart. Wavenumbers are with the slab held still, so by the reduced mass the stretch of a bond to one of its atoms is too low, by up to about half where that atom is much the lighter. The layer is held still too, so the stretch of a heavy atom's bond to one of its light atoms can be several times too low. The layer's copies are spectators, and whatever the equation names is added to them. Every structure has that same count, which stay whole on the slab but are arranged anew, and its energy is taken against the layer alone, as its own search arranged it, which needn't be the lowest way. What is added can squeeze the spectators into the rest of a small cell, which can cost more than on a wide face at this coverage. Only a metal atom that is added, bare or in a complex, may bond to spectators, and not if one of its ligands is their like. Any other bond to one counts as another species, and so as another step. Whether such a layer would form, or last at a process's temperature, isn't tested here. Each reactant and product is at its lowest found, in a cell of its own with the whole layer. But SiHCl3* was sought by landing the free molecule, so a lower form may lie behind a barrier. A path may pass through such a form, and the values still count from the given one.", "the_layer_alone_in_rev-vdW-DF2": {"copies_by_their_bonds": {"C to 1 Si": 4, "C to 1 Si (×3)": 2}, "it_rebuilds_the_face": "It moves atoms of the slab by up to about 0.9 Å."}, "search": "The learned potential PET-MAD began 18 scans and 40 guesses with the bonds half made, tried tops in 64 further arrangements of the spectators, and refined the lowest. DFT tried 2 of its lowest paths, and a lower one may exist. Moves between sites, of the spectators too, are taken to be faster than the step.", "known_errors": ["Against 15 barriers of small molecules on Ru, Rh, Ir and NiAl, derived from measurements (three are those of functionals that match molecular beams, one of them RPBE), the mean absolute error was 0.41 eV (46% of the mean size) in rev-vdW-DF2, 0.50 (55%) in r²SCAN+rVV10, 0.35 (39%) in optB88-vdW and 0.16 (18%) in RPBE. On average rev-vdW-DF2 put the 7 from the gas 0.56 eV (77%) too low, the 5 splittings on the surface 0.29 eV (31%) too low and the 3 recombinations 0.28 eV (22%) too high. In rev-vdW-DF2, 29 differences between them of over 0.2 eV (0.87 on average) were 58% off, and 86% had the right sign. So rev-vdW-DF2 missed our pass mark (0.2 eV and 25%, with differences under 50% off and 85% right in sign). RPBE met it. Trends between faces are barely tested. No measured case had a halogen, a precursor or a large ligand, or was on Mo or a silicide.", "That check is of clean faces. Among spectators only two values were checked, water's binding among O on Ru and CO's barrier to burning among O on Rh (with 0.44 of a layer, against the measured 0.5), and the mean absolute error was 0.18 eV (20% of the mean size) in rev-vdW-DF2, 0.33 (37%) in r²SCAN+rVV10, 0.18 (21%) in optB88-vdW and 0.27 (30%) in RPBE. These are too few for a pass.", "A lower arrangement may exist. A fragment that is no step's reactant has seldom had such a start.", "Of 161 random states and tops on covered faces, a search twice as long from another seed found one lower by over 0.1 eV for 29 (18%), by 1.12 eV at most, and only a higher one for 25. It found one for 1 of the 2 that had none.", "In 14 random cases with no spin in the narrower cells, VASP's r²SCAN+rVV10 gave the saddles' heights over their two ends within 0.008 eV of this program's on average (1.0% of their mean size), and 0.04 eV at worst."], "outcome": "In DFT a rough band between a minimum of the reactants and one of the products showed no saddle above both, so the top is the highest minimum on it.", "top_above_the_reactants_eV": {"covered": {"rev-vdW-DF2": 0.94, "r²SCAN+rVV10": 1.09, "optB88-vdW": 0.92}, "clean": {"rev-vdW-DF2": 0.51, "r²SCAN+rVV10": 0.61, "optB88-vdW": 0.55, "RPBE": 0.66}}, "top_above_the_free_molecule_eV": {"covered": {"rev-vdW-DF2": 0.51, "r²SCAN+rVV10": 0.55, "optB88-vdW": 0.39, "RPBE": 1.65, "range": "1.26 eV, 163% of their mean size (0.16 eV without RPBE)", "signs": "agree"}, "clean": {"rev-vdW-DF2": 0.12, "r²SCAN+rVV10": 0.2, "optB88-vdW": 0.05, "RPBE": 0.9}}, "rise_of_the_top_from_the_clean_face_eV": {"rev-vdW-DF2": 0.39, "r²SCAN+rVV10": 0.35, "optB88-vdW": 0.34, "RPBE": 0.75, "range": "0.41 eV, 90% of their mean size (0.05 eV without RPBE)", "signs": "agree"}, "rates": {"about": "By transition-state theory, at kT/h over the highest in free energy of the top and the two sides, with no tunnelling, diffusion or count of equivalent paths. Where two fragments meet, a constant is per site, and is to be multiplied by both coverages. The adsorbate's atoms vibrate harmonically on a rigid slab, with imaginary modes and those under 50 cm⁻¹ raised to that, which understates the entropy of what is loosely bound. They leave out the layer's own vibrations and the entropy of its arrangements. The products apart have no energy here, so no rise to them is counted.", "°C": [200, 300, 400], "forward": {"rev-vdW-DF2_zero_point_change_to_the_top_eV": -0.08, "rev-vdW-DF2_prefactor_over_the_top_at_300_°C_per_s": "1.4e+13", "log10_rate_constant_per_s": {"rev-vdW-DF2": [3.9, 5.6, 6.8], "r²SCAN+rVV10": [2.2, 4.2, 5.7], "optB88-vdW": [4.1, 5.8, 7.0], "RPBE": [-1.7, 1.0, 2.9], "range": [5.8, 4.8, 4.1], "range_without_RPBE": [1.9, 1.6, 1.3]}}, "from_the_gas": {"about": "Of an ideal gas that is trapped at every collision, and then either leaves or takes this step, on 15 sites a nm². It assumes a free way to where the path begins, which may be a ready hole in the layer, so the real chance may be orders of magnitude lower.", "collisions_per_site_and_s_at_10_Pa": [6900.0, 6300.0, 5800.0], "log10_chance_per_collision_if_the_way_in_is_free": {"rev-vdW-DF2": [-8.1, -7.0, -6.1], "r²SCAN+rVV10": [-8.5, -7.3, -6.4], "optB88-vdW": [-6.8, -5.9, -5.2], "RPBE": [-20.2, -17.0, -14.7], "range": [13.4, 11.1, 9.5], "range_without_RPBE": [1.7, 1.4, 1.2]}}}, "in_rev-vdW-DF2": {"apart": {"SiHCl3*": "it lies clear of the slab", "H*": "H to 1 Si"}, "along_the_path": {"before": {"eV_against_the_top_on_the_structures_mesh": -1.0, "parting_Si2–H3_Å": 1.48, "bonded": "it lies clear of the slab"}, "top": {"eV_against_the_top_on_the_structures_mesh": 0.0, "parting_Si2–H3_Å": 2.53, "bonded": "H to 1 Si"}, "after": {"eV_against_the_top_on_the_structures_mesh": 0.0, "parting_Si2–H3_Å": 2.53, "bonded": "H to 1 Si"}}, "at_the_top": {"bonds_to_the_slab_Å": {"H3–Si(s)": [1.57]}, "own_bonds_Å": {"Cl1–Si2": 2.13, "Si2–Cl4": 2.14, "Si2–Cl5": 2.15}, "bader_charge_e": -0.97, "bader_charges_e": {"Cl1": -0.72, "Si2": 1.72, "H3": -0.52, "Cl4": -0.73, "Cl5": -0.72}, "work_function_eV": {"the_layer_alone": 3.99, "with_it": 5.34}, "wavenumbers_cm-1": "41 44 47 54 60 68 150 161 212 380 439 451 555 791 1441", "to_the_nearest_spectators_Å": ["H3–H(l) 1.93", "Cl5–H(l) 2.80", "Si2–H(l) 2.91"], "structure_Å": "Cl1 0.00 0.00 4.74; Si2 1.50 -0.69 3.40; H3 1.07 -0.96 0.92; Cl4 1.84 -2.68 4.10; Cl5 3.21 0.39 4.10; Si(s) 1.02 -1.29 -0.61; H(l) 1.27 -2.85 1.25; H(l) 3.41 1.98 1.80; H(l) -1.12 -1.18 2.24"}}, "notes": ["The two faces' tops are bound in unlike ways, so their difference includes a change of path.", "In RPBE the reactant lies above the free molecule at this structure, so barriers and rates from that state mean little there."], "notes_on_the_results": {"doubts": ["SiHCl3*, with the layer, moves an atom of the slab by about 1.05 Å, so it doesn't simply lie on the face as that was cut.", "H*, with the layer, moves an atom of the slab by about 1.35 Å, so it doesn't simply lie on the face as that was cut.", "The top, with the layer, moves an atom of the slab by about 1.08 Å, so it doesn't simply lie on the face as that was cut.", "Another path has a saddle in rev-vdW-DF2, at +0.50 eV from this top."]}, "run_times": ["a search for a fragment's layers with the learned potential PET-MAD (196 atoms): 9,263 s on 16 vCPUs (AMD EPYC).", "anneals by molecular dynamics, and relaxations with a learned potential, and not DFT (156 atoms): 119 s on one shared H100.", "relaxations with a learned potential, and not DFT (156 atoms): 1 s on one shared H100.", "rev-vdW-DF2 relaxation of a slab in our DFT code, 5 runs (156 atoms): 159 to 388 s each on 16 vCPUs (AMD EPYC).", "rev-vdW-DF2 single point on a slab in our DFT code, with a search for lower electronic states, 3 runs (156 to 161 atoms): 41 to 1,210 s each on 16 vCPUs (AMD EPYC, Intel Xeon).", "a search for a fragment's poses with the learned potential PET-MAD (113 atoms): 843 s on 16 vCPUs (Intel Xeon).", "a search for a step's saddles with the learned potential PET-MAD, 2 runs (113 to 161 atoms): 2,651 to 3,328 s each on 16 vCPUs (AMD EPYC, Intel Xeon).", "a search for a fragment's poses among spectators with the learned potential PET-MAD (161 atoms): 2,770 s on 16 vCPUs (Intel Xeon).", "rev-vdW-DF2 search for a saddle and its ends in our DFT code, with the learned potential PET-MAD choosing the steps (161 atoms): 4,658 s on 16 vCPUs (Intel Xeon).", "r²SCAN+rVV10 single point on a slab in our DFT code, with a search for lower electronic states, 2 runs (156 to 161 atoms): 202 to 301 s each on 16 vCPUs (AMD EPYC).", "optB88-vdW single point on a slab in our DFT code, with a search for lower electronic states, 2 runs (156 to 161 atoms): 101 to 215 s each on 16 vCPUs (AMD EPYC, Intel Xeon).", "RPBE single point on a slab in our DFT code, with a search for lower electronic states, 2 runs (156 to 161 atoms): 90 to 98 s each on 16 vCPUs (AMD EPYC, Intel Xeon).", "rev-vdW-DF2 force constants of an adsorbate by finite differences in our DFT code (161 atoms): 530 s on 16 vCPUs (AMD EPYC)."]}